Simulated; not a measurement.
{"formula": "RbAgTiCl6", "space_group": "P312", "property": "refractive index and optical absorption", "method": {"name": "r²SCAN+rVV10 by independent particles, moved to HSE06's gap, without excitons, local fields, phonons or spin–orbit coupling", "program": "dft", "known_error": "In our tests on 54 crystals with direct gaps over 1.2 eV, it missed the refractive index measured below the gap by 3% on average, while Abbe numbers were about a quarter too high, and absorption near the edge was often only half the measured."}, "notes": ["The onsets share the error of HSE06's gap. In our tests on nine compounds of Cu with an early transition metal, HSE06 was usually too wide, by 0.3 eV on average, and in two such oxides of Ag it was within 0.25.", "Coordinates of k are in the reciprocal axes of the conventional cell.", "The remaining notes are on the crystal's structure and ground state.", "r²SCAN+rVV10 puts Cu's and Ag's filled d levels too high, so such a compound's gap is typically 1 to 2 eV too narrow, and can close."], "structure": {"cell": {"a": 6.76, "c": 6.693}, "sites": [["Rb", "1a", 0, 0, 0], ["Ag", "1d", "1/3", "2/3", 0.5], ["Ti", "1f", "2/3", "1/3", 0.5], ["Cl", "6l", 0.3953, 0.0405, 0.7053]], "relaxed_in": "r²SCAN+rVV10", "starting_structure": "a calculated one from the Alexandria database"}, "values": {"refractive_index_at_long_wavelengths": 1.87, "electronic_permittivity": 3.5, "refractive_index_at_589_nm": 2.03, "refractive_index_at_589_nm_by_polarisation": {"across c": 2.1, "along c": 1.88}, "birefringence_at_long_wavelengths": 0.101, "birefringence_at_589_nm": 0.223, "abbe_number": null, "onset_of_direct_absorption_at_1_per_μm_eV": 2.53, "onset_above_band_gap_eV": 0.03, "onset_of_direct_absorption_at_10_per_μm_eV": 2.61, "direct_absorption_at_589_nm_per_μm": 0, "efficiency_of_an_ideal_solar_cell_0.5_μm_thick_by_direct_absorption_percent": 8.8}, "ground_state": {"method": "r²SCAN+rVV10", "program": "dft", "energy_above_hull_meV_per_atom": 68, "magnetic_order": "none"}, "notes_on_the_results": {"notes": ["Every transition is moved up by 1.14 eV, which makes the least direct gap 2.53 eV, as in HSE06. The band gap in HSE06 is 2.50 eV, and without phonons nothing is absorbed between the two.", "The transition across r²SCAN+rVV10's least direct gap, at a point near k = (0, 0, 0.08), is weak: its Kane energy 2|p|²/m is 0.15 eV, as a mean over polarisations (0.23 across c and 0.00 along c). That is summed over the 2 transitions within about 0.03 eV of the lowest. No transition at that point up to 3.0 eV higher has a mean Kane energy of 1 eV. But absorption is strong just above that gap, so the transition across the least direct gap doesn't describe the edge.", "Some polarisation reaches 1 per μm at 2.53 eV, and at 2.64 eV all of them do, a spread of 0.11 eV. By axis, it is first reached at 2.53 eV across c and 2.64 eV along c.", "Up to 10 eV, the mean ε₂, smoothed by 0.1 eV, has peaks of 3.0 at 2.7 eV, 3.3 at 4.5 eV, 3.8 at 6.3 eV and 3.6 at 7.9 eV.", "The mean index rises by 0.5327 from 656 to 486 nm, for an Abbe number of 1.9, which doesn't count, since the crystal absorbs at or near those wavelengths.", "Sunlight (AM1.5G) offers 6.2 mA/cm² above the band gap of 2.50 eV, of which a film 500 nm thick on a mirror, with no reflection at its front, absorbs 4.4. With only the radiative loss of a perfect absorber with that gap, a film's efficiency would be 8.8%.", "The remaining notes are on the crystal's structure and ground state.", "The crystal's relaxation began in space group C2 with 9 atoms in the primitive cell, and ended within 0.03 Å of the higher symmetry of space group P312."]}, "run_times": {"this_property": ["HSE06 single point with band energies (9 atoms, 4×4×4 k-mesh, bands at 4 k-points): 45 s on 16 vCPUs (Intel Xeon).", "r²SCAN+rVV10 single point with independent-particle optics (9 atoms, 64 k-points, 93 bands, k·p interpolation between the k-points): 81 s on 4 vCPUs (Intel Xeon).", "r²SCAN+rVV10 single point with independent-particle optics (9 atoms, 64 k-points, 1 k-point for the optics, 20 empty bands): 53 s on 4 vCPUs (Intel Xeon).", "Together these used 21 vCPU-minutes."]}}